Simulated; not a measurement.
{"step": "TiCpCl3* → Ti(cyclo[CCHCHCHCH])Cl3* + H*", "covered_by": "H*, 19 in the cell, or 13.9 a nm²", "abbreviations": {"Cp": "cyclopentadienyl, C5H5"}, "face": "C54-TiSi₂(111)", "about": "Part of a network of reactions for the thermal atomic layer deposition of TiSi2 on itself. The slab was cut from the crystal at rev-vdW-DF2's lattice (a = 4.805, b = 8.267, c = 8.541 Å), and is 6.9 Å thick, with its lowest 42% of atoms held and Si outermost. In rev-vdW-DF2 it had the lowest surface energy of 26 endings of 9 low-index faces that aren't polar, each in its smallest cell, at chemical potentials midway between those of the film's equilibria with its two neighbouring solids. In rev-vdW-DF2's tests of this slab with Cl, CO and an adatom, a finer k-mesh than the energies' moved an energy of adsorption by up to 0.01 eV (1.1%), a wider cell (where the site was the same) by 0.006 eV (0.5%), and more held layers by 0.04 eV (3.5%), where the percentages are of those energies' mean size. The film is taken to be this form of the crystal, though it may grow in another, or be amorphous.", "method": "Plane-wave PAW DFT in our DFT code. rev-vdW-DF2 made the structures and vibrations, from starts that learned potentials proposed, and r²SCAN+rVV10, optB88-vdW and RPBE are single points on those structures. optB88-vdW is close kin to rev-vdW-DF2, so their agreement shows little. RPBE has no dispersion, so it binds large fragments too weakly, to the slab and to each other. A star marks what is adsorbed. Energies are electronic, with no zero-point energy unless they say so. PET-MAD ran with D3 dispersion. The slab is Ti24Si48, with its lowest 30 atoms held, in a cell of 1.36 nm² by 25 Å, with a dipole correction. Its k-mesh is 2×2 shifted for structures and 3×3 for energies, which are extrapolated from a Gaussian smearing of 0.2 eV. Each energy had a search for lower electronic states. rev-vdW-DF2's also tested for a magnet, and the other methods have spin only where it found one. In a bond or a structure the slab's atoms are marked (s) and the layer's (l), and z is from the slab's highest atom under the layer alone. Atoms count as bonded within 1.22 times the sum of their covalent radii plus 0.1 Å, and hollows of different stacking aren't told apart. Wavenumbers are with the slab held still, so by the reduced mass the stretch of a bond to one of its atoms is too low, by up to about half where that atom is much the lighter. The layer is held still too, so the stretch of a heavy atom's bond to one of its light atoms can be several times too low. The layer's copies are spectators, and whatever the equation names is added to them. Every structure has that same count, which stay whole on the slab but are arranged anew, and its energy is taken against the layer alone, as its own search arranged it, which needn't be the lowest way. What is added can squeeze the spectators into the rest of a small cell, which can cost more than on a wide face at this coverage. Only a metal atom that is added, bare or in a complex, may bond to spectators, and not if one of its ligands is their like. Any other bond to one counts as another species, and so as another step. Whether such a layer would form, or last at a process's temperature, isn't tested here. Each reactant and product is at its lowest found, in a cell of its own with the whole layer. But TiCpCl3* was sought by landing the free molecule, so a lower form may lie behind a barrier. A path may pass through such a form, and the values still count from the given one.", "the_layer_alone_in_rev-vdW-DF2": {"copies_by_their_bonds": {"H to 1 Si and 1 Ti": 13, "H to 1 Si": 6}, "it_rebuilds_the_face": "It moves atoms of the slab by up to about 1.3 Å."}, "search": "The learned potential PET-MAD began 18 scans and 40 guesses with the bonds half made, tried tops in 112 further arrangements of the spectators, and refined the lowest. DFT tried 3 of its lowest paths, and a lower one may exist. Moves between sites, of the spectators too, are taken to be faster than the step.", "known_errors": ["Against 15 barriers of small molecules on Ru, Rh, Ir and NiAl, derived from measurements (three are those of functionals that match molecular beams, one of them RPBE), the mean absolute error was 0.41 eV (46% of the mean size) in rev-vdW-DF2, 0.50 (55%) in r²SCAN+rVV10, 0.35 (39%) in optB88-vdW and 0.16 (18%) in RPBE. On average rev-vdW-DF2 put the 7 from the gas 0.56 eV (77%) too low, the 5 splittings on the surface 0.29 eV (31%) too low and the 3 recombinations 0.28 eV (22%) too high. In rev-vdW-DF2, 29 differences between them of over 0.2 eV (0.87 on average) were 58% off, and 86% had the right sign. So rev-vdW-DF2 missed our pass mark (0.2 eV and 25%, with differences under 50% off and 85% right in sign). RPBE met it. Trends between faces are barely tested. No measured case had a halogen, a precursor or a large ligand, or was on Mo or a silicide.", "In all 26 whole reactions that were checked against tabulated enthalpies (of metal halides, carbonyls and RuO₄), all four methods put the way from the gaseous precursor to the film too far uphill, by a mean 1.6 to 1.9 eV a molecule (47% to 57% of the mean size). Their spread doesn't show this error, and how it's shared among the steps is unknown.", "That check is of clean faces. Among spectators only two values were checked, water's binding among O on Ru and CO's barrier to burning among O on Rh (with 0.44 of a layer, against the measured 0.5), and the mean absolute error was 0.18 eV (20% of the mean size) in rev-vdW-DF2, 0.33 (37%) in r²SCAN+rVV10, 0.18 (21%) in optB88-vdW and 0.27 (30%) in RPBE. These are too few for a pass.", "A lower arrangement may exist. A fragment that is no step's reactant has seldom had such a start.", "Of 161 random states and tops on covered faces, a search twice as long from another seed found one lower by over 0.1 eV for 29 (18%), by 1.12 eV at most, and only a higher one for 25. It found one for 1 of the 2 that had none.", "In 14 random cases with no spin in the narrower cells, VASP's r²SCAN+rVV10 gave the saddles' heights over their two ends within 0.008 eV of this program's on average (1.0% of their mean size), and 0.04 eV at worst."], "outcome": "In DFT a rough band between a minimum of the reactants and one of the products showed no saddle above both, so the top is the highest minimum on it.", "top_above_the_reactants_eV": {"covered": {"rev-vdW-DF2": 1.39, "r²SCAN+rVV10": 1.52, "optB88-vdW": 1.48, "RPBE": 1.78, "range": "0.39 eV, 25% of their mean size (0.13 eV without RPBE)"}, "clean": {"rev-vdW-DF2": 0.96, "r²SCAN+rVV10": 1.02, "optB88-vdW": 1.05, "RPBE": 1.36}}, "top_above_the_free_molecule_eV": {"covered": {"rev-vdW-DF2": 0.81, "r²SCAN+rVV10": 0.92, "optB88-vdW": 0.74, "RPBE": 2.11, "range": "1.37 eV, 120% of their mean size (0.18 eV without RPBE)", "signs": "agree"}, "clean": {"rev-vdW-DF2": 0.36, "r²SCAN+rVV10": 0.43, "optB88-vdW": 0.33, "RPBE": 1.73}}, "rise_of_the_top_from_the_clean_face_eV": {"rev-vdW-DF2": 0.45, "r²SCAN+rVV10": 0.49, "optB88-vdW": 0.41, "RPBE": 0.38, "range": "0.11 eV, 25% of their mean size (0.08 eV without RPBE)", "signs": "agree"}, "rates": {"about": "By transition-state theory, at kT/h over the highest in free energy of the top and the two sides, with no tunnelling, diffusion or count of equivalent paths. Where two fragments meet, a constant is per site, and is to be multiplied by both coverages. The adsorbate's atoms vibrate harmonically on a rigid slab, with imaginary modes and those under 50 cm⁻¹ raised to that, which understates the entropy of what is loosely bound. They leave out the layer's own vibrations and the entropy of its arrangements. The products apart have no energy here, so no rise to them is counted.", "°C": [200, 300, 400], "forward": {"rev-vdW-DF2_zero_point_change_to_the_top_eV": -0.12, "rev-vdW-DF2_prefactor_over_the_top_at_300_°C_per_s": "2.1e+12", "log10_rate_constant_per_s": {"rev-vdW-DF2": [-1.3, 1.2, 2.9], "r²SCAN+rVV10": [-2.6, 0.0, 1.9], "optB88-vdW": [-2.2, 0.4, 2.2], "RPBE": [-5.4, -2.2, 0.0], "range": [4.1, 3.4, 2.9], "range_without_RPBE": [1.3, 1.2, 1.0]}}, "from_the_gas": {"about": "Of an ideal gas that is trapped at every collision, and then either leaves or takes this step, on 15 sites a nm². It assumes a free way to where the path begins, which may be a ready hole in the layer, so the real chance may be orders of magnitude lower.", "collisions_per_site_and_s_at_10_Pa": [5500.0, 5000.0, 4600.0], "log10_chance_per_collision_if_the_way_in_is_free": {"rev-vdW-DF2": [-13.1, -11.5, -10.3], "r²SCAN+rVV10": [-14.1, -12.4, -11.1], "optB88-vdW": [-12.3, -10.9, -9.8], "RPBE": [-26.8, -22.9, -20.0], "range": [14.5, 12.0, 10.2], "range_without_RPBE": [1.8, 1.5, 1.3]}}}, "in_rev-vdW-DF2": {"apart": {"TiCpCl3*": "it lies clear of the slab", "H*": "H to 1 Si and 1 Ti"}, "along_the_path": {"before": {"eV_against_the_top_on_the_structures_mesh": 0.0, "parting_C6–H7_Å": 1.22, "bonded": "C to 1 Si"}, "top": {"eV_against_the_top_on_the_structures_mesh": 0.0, "parting_C6–H7_Å": 1.22, "bonded": "C to 1 Si"}, "after": {"eV_against_the_top_on_the_structures_mesh": -1.1, "parting_C6–H7_Å": 2.97, "bonded": "C to 1 Si; H to 1 Si"}}, "at_the_top": {"bonds_to_the_slab_Å": {"C6–Si(s)": [1.99]}, "own_bonds_Å": {"Ti1–C2": 2.35, "Ti1–C4": 2.4, "C2–C4": 1.4, "Ti1–C6": 2.6, "C4–C6": 1.48, "C6–H7": 1.22, "Ti1–C8": 2.39, "C6–C8": 1.47, "Ti1–C10": 2.34, "C2–C10": 1.43, "C8–C10": 1.41, "Ti1–Cl12": 2.22, "Ti1–Cl13": 2.23, "Ti1–Cl14": 2.25}, "bader_charge_e": -0.65, "bader_charges_e": {"Ti1": 1.8, "C2": -0.12, "C4": -0.14, "C6": -0.62, "C8": -0.13, "C10": -0.13, "Cl12": -0.53, "Cl13": -0.56, "Cl14": -0.56}, "work_function_eV": {"the_layer_alone": 4.65, "with_it": 4.87}, "wavenumbers_cm-1": "19 29 43 46 60 100 119 126 149 153 195 203 279 295 312 406 415 428 559 572 766 784 803 821 863 886 910 953 1001 1049 1062 1096 1149 1263 1360 1390 1423 1488 3130 3134 3151 3159", "to_the_nearest_spectators_Å": ["H9–H(l) 2.20", "C6–H(l) 2.53", "H7–H(l) 2.73"], "structure_Å": "Ti1 0.00 0.00 3.52; C2 1.81 1.45 3.86; H3 1.77 2.06 4.76; C4 1.30 1.81 2.61; H5 0.83 2.76 2.36; C6 1.61 0.76 1.62; H7 2.48 1.18 0.88; C8 2.12 -0.34 2.46; H9 2.39 -1.32 2.10; C10 2.32 0.12 3.77; H11 2.73 -0.46 4.60; Cl12 -0.31 -0.03 5.72; Cl13 -0.34 -2.13 2.94; Cl14 -1.77 1.14 2.75; Si(s) 0.60 0.68 -0.09; H(l) 3.45 -1.64 0.19; H(l) 0.28 2.24 0.06; H(l) 4.94 0.17 0.24"}}, "notes": ["In RPBE the reactant lies above the free molecule at this structure, so barriers and rates from that state mean little there."], "notes_on_the_results": {"doubts": ["TiCpCl3*, with the layer, moves an atom of the slab by about 1.31 Å, so it doesn't simply lie on the face as that was cut.", "H*, with the layer, moves an atom of the slab by about 1.4 Å, so it doesn't simply lie on the face as that was cut.", "The top, with the layer, moves an atom of the slab by about 1.34 Å, so it doesn't simply lie on the face as that was cut.", "Another path has a saddle in rev-vdW-DF2, at +0.00 eV from this top."]}, "run_times": ["a search for a fragment's layers with the learned potential PET-MAD (104 atoms): 2,263 s on 16 vCPUs (AMD EPYC).", "anneals by molecular dynamics, and relaxations with a learned potential, and not DFT (91 atoms): 90 s on one shared H100.", "relaxations with a learned potential, and not DFT (91 atoms): 2 s on one shared H100.", "rev-vdW-DF2 relaxation of a slab in our DFT code, 5 runs (91 atoms): 52 to 132 s each on 16 vCPUs (AMD EPYC).", "rev-vdW-DF2 single point on a slab in our DFT code, with a search for lower electronic states, 4 runs (91 to 105 atoms): 42 to 562 s each on 16 vCPUs (AMD EPYC, Intel Xeon).", "a search for a fragment's poses with the learned potential PET-MAD (86 atoms): 881 s on 16 vCPUs (AMD EPYC).", "a search for a step's saddles with the learned potential PET-MAD, 2 runs (86 to 105 atoms): 2,088 to 2,358 s each on 16 vCPUs (AMD EPYC, Intel Xeon).", "a search for a fragment's poses among spectators with the learned potential PET-MAD (105 atoms): 1,045 s on 16 vCPUs (Intel Xeon).", "rev-vdW-DF2 search for a saddle and its ends in our DFT code, with the learned potential PET-MAD choosing the steps (105 atoms): 2,220 s on 16 vCPUs (AMD EPYC).", "r²SCAN+rVV10 single point on a slab in our DFT code, with a search for lower electronic states, 2 runs (91 to 105 atoms): 113 to 135 s each on 16 vCPUs (AMD EPYC).", "optB88-vdW single point on a slab in our DFT code, with a search for lower electronic states, 2 runs (91 to 105 atoms): 40 to 107 s each on 16 vCPUs (AMD EPYC, Intel Xeon).", "RPBE single point on a slab in our DFT code, with a search for lower electronic states, 2 runs (91 to 105 atoms): 34 to 66 s each on 16 vCPUs (AMD EPYC, Intel Xeon).", "rev-vdW-DF2 force constants of an adsorbate by finite differences in our DFT code, 3 runs (105 atoms): 408 to 769 s each on 16 vCPUs (AMD EPYC, Intel Xeon)."]}